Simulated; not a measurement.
{"formula": "N2O4", "space_group": "P2_1/c", "property": "Bader charges", "method": {"name": "r²SCAN+rVV10, with Bader's analysis of the density", "program": "our DFT code", "known_error": "In our tests on over 100 crystals, our DFT code's and VASP's mean charges of an element differed by 0.01 e in the median, and by about 0.3 e at most, in perchlorates, where our DFT code's match a calculation with all the electrons."}, "notes": ["A Bader charge is not an oxidation state: in a salt it's usually smaller, and in an alloy it also counts how the atoms share the space.", "Our own script averages the atoms' charges, and gives any maximum of the density on a bond between two like atoms of a non-metal or metalloid to those atoms.", "The remaining notes are on the crystal's structure and ground state.", "In a crystal of molecules, the gap in r²SCAN+rVV10 was typically 35 to 45% narrower than by G₀W₀ in our tests."], "values": {"mean_charges_e": {"N": 0.76, "O": -0.38}, "mean_basin_volumes_Å3": {"N": 6.3, "O": 15.1}}, "structure": {"cell": {"a": 5.824, "b": 4.578, "c": 6.292, "beta": 119.32}, "sites": [["N", "4e", 0.1628, 0.0058, 0.0187], ["O", "4e", 0.2031, 0.687, 0.4151], ["O", "4e", 0.2894, 0.2034, 0.142]], "relaxed_in": "r²SCAN+rVV10", "starting_structure": "a calculated one from the Materials Project"}, "ground_state": {"method": "r²SCAN+rVV10", "program": "our DFT code", "energy_above_hull_meV_per_atom": 0, "magnetic_order": "none"}, "run_times": {"this_property": ["Our DFT code, r²SCAN+rVV10 single point with Bader charges (12 atoms, 240 k-points): 5 s on 16 vCPUs (AMD EPYC)."]}}